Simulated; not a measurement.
{"formula": "LaYO2(CN2)", "space_group": "P3m1", "property": "band gap", "method": {"name": "HSE06, without phonons or spin–orbit coupling, but for the values that name the coupling", "program": "dft"}, "notes": ["HSE06's band edges were sought on its k-mesh, at points where the ground state's bands lie at or near their edges, and where its own levels pointed to a narrower gap. So a place that symmetry doesn't fix is usually taken from those bands, and is only rough.", "Coordinates of k are in the reciprocal axes of the conventional cell."], "values": {"band_gap_eV": 5.12, "gap_type": "indirect, but nearly direct", "valence_top_at": "near k = (0.09, 0.09, 0)", "conduction_bottom_at": "Γ", "least_direct_gap_eV": 5.14, "least_direct_gap_at": "Γ", "band_gap_with_spin_orbit_eV": 5.09}, "structure": {"cell": {"a": 3.858, "c": 8.302}, "sites": [["La", "1a", 0, 0, 0], ["Y", "1b", "1/3", "2/3", 0.3595], ["C", "1c", "2/3", "1/3", 0.6724], ["O", "1a", 0, 0, 0.2935], ["O", "1b", "1/3", "2/3", 0.0881], ["N", "1c", "2/3", "1/3", 0.5246], ["N", "1c", "2/3", "1/3", 0.8205]], "relaxed_in": "r²SCAN", "starting_structure": "a calculated one from the Open Quantum Materials Database"}, "ground_state": {"method": "r²SCAN", "program": "dft", "energy_above_hull_meV_per_atom": 31, "band_gap_eV": 4.26, "magnetic_order": "none"}, "notes_on_the_results": {"notes": ["The gap with spin–orbit coupling is HSE06's, less the 0.03 eV that the coupling takes from the gap in r²SCAN on this structure."], "on_the_method": {"known_error": "In our tests on crystals other than halides to which it gave 4 to 6 eV, HSE06 missed 14 measured band gaps by 0.4 eV on average, nearly always too narrow, and 28 edges of absorption by as much, either way."}}, "run_times": {"this_property": ["HSE06 single point with band energies (7 atoms, 75 k-points, bands at 6 k-points): 18 s on 16 vCPUs (AMD EPYC).", "r²SCAN+SOC single point with band energies (7 atoms, 108 k-points, with a search for the band edges over many further k-points): 14 s on 16 vCPUs (AMD EPYC).", "Together these used 8.5 vCPU-minutes.", "Of these, the runs added for a study of the band edges with spin–orbit coupling (methods run: r²SCAN+SOC) used 3.7 vCPU-minutes.", "A calculation may also rest on runs that weren't added for it."]}}